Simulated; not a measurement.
{"formula": "CrTa2S6", "space_group": "C2/m", "property": "refractive index and optical absorption", "method": {"name": "r²SCAN+rVV10 by independent particles, moved to HSE06's gap, without excitons, local fields, phonons or spin–orbit coupling", "program": "dft", "known_error": "Our tests don't cover a spectrum that fails its checks."}, "notes": ["HSE06 can open a false gap in a magnetic chalcogenide, pnictide or intermetallic compound of V, Cr, Fe, Co or Ni that is really a metal, or make a real gap far too wide: in one of our tests three times the measured one.", "The remaining notes are on the crystal's structure and ground state.", "r²SCAN+rVV10 can choose the wrong magnetic order, or give one to a crystal that really has none."], "caution": "Some of these results are doubtful; see the notes after them.", "structure": {"cell": {"a": 11.996, "b": 3.268, "c": 10.043, "beta": 115.94}, "sites": [["Cr", "2a", 0, 0, 0], ["Ta", "4i", 0.3133, 0, 0.7044], ["S", "4i", 0.0138, 0, 0.2407], ["S", "4i", 0.2165, 0, 0.1268], ["S", "4i", 0.3397, 0, 0.4605]], "relaxed_in": "r²SCAN+rVV10", "starting_structure": "a calculated one from the Alexandria database"}, "values": {"refractive_index_at_589_nm": null, "onset_of_direct_absorption_at_1_per_μm_eV": null}, "ground_state": {"method": "r²SCAN+rVV10", "program": "dft", "energy_above_hull_meV_per_atom": 95, "magnetic_order": "antiferromagnetic"}, "notes_on_the_results": {"notes": ["The unshifted direct gap is under 0.15 eV. The dipoles grow as one over that gap, and a shift doesn't shrink them, so the absorption near the edge can be far too high. So none of the figures in these notes is given as a value.", "Optical spectrum by independent particles, in the DFT code with r²SCAN+rVV10, without excitons, local fields, phonons or spin–orbit coupling. Every transition is moved up by 0.32 eV, which makes the least direct gap 0.47 eV, as in HSE06. That is also its band gap, to within 0.02 eV.", "The transition across r²SCAN+rVV10's least direct gap is weak: its Kane energy 2|p|²/m is 0.02 eV, as a mean over polarisations. The first one at that point whose mean Kane energy is 1 eV or more lies 0.60 eV higher.", "Averaged over polarisations, absorption reaches 1 per μm (10⁴ cm⁻¹) at 0.50 eV, which is 0.04 eV above the band gap of 0.46 eV, and 10 per μm at 1.08 eV. At 589 nm (2.10 eV) it is 21 per μm.", "Some polarisation reaches 1 per μm at 0.47 eV, and at 1.33 eV all of them do, a spread of 0.86 eV. The first polarisation lies at 57° from b and the last at 26° from a, 88° apart. In between, the strongest absorption falls back to 1.8 per μm, at 0.77 eV.", "Up to 7 eV, the mean ε₂, smoothed by 0.1 eV, has peaks of 7.6 at 1.1 eV, 7.8 at 2.6 eV and 11 at 5.7 eV.", "With the ions held, the mean permittivity is 13.61 in the static limit, for a long-wave index of 3.69 and a birefringence of 1.504. At 589 nm the mean refractive index is 3.28 (3.00 at 15° from a, 3.45 at 33° from b and 3.43 at 35° from c), with a birefringence of 0.445. That photon's energy lies above the direct gap, so the index there is the real part of a complex one, and can change fast with the wavelength. The mean index doesn't rise from 656 nm to 486, where it is 3.31 and 3.17, so it has no Abbe number.", "Sunlight (AM1.5G) offers 66.8 mA/cm² above the band gap of 0.46 eV, of which a film 500 nm thick on a mirror, with no reflection at its front, absorbs 63.0. With only the radiative loss of a perfect absorber with that gap, the film's efficiency would be 12.0%.", "The shift exceeds the gap that it corrects, so the strength of the absorption near the edge is uncertain. In a magnet one shift for all transitions is crude, and those within an ion's own shell, which colour many such crystals, are missing. Local fields would lower the index and the absorption most for light polarised perpendicular to its layers.", "The remaining notes are on the crystal's structure and ground state.", "Another structure of this formula, one from Alexandria in space group C2/m too but with its atoms arranged differently, lies 84 meV per atom below the crystal.", "Calculated moments can open a gap as narrow as this crystal's in one that is really a metal, as r²SCAN's do in TaSe₂, though a real gap may also be wider."]}, "run_times": {"this_property": ["HSE06 single point with band energies, 3 runs (18 atoms, 24 k-points, spin-polarised): from 51 s (bands at 7 k-points) to 91 s (bands at 10 k-points) on 16 vCPUs (Intel Xeon), summing to 3.5 min.", "PBEsol+U single point, 2 runs (18 atoms, 8 k-points, spin-polarised): 14 to 15 s each on 4 vCPUs (Intel Xeon).", "PBEsol+U search for the lowest filling of the orbitals (18 atoms, 8 k-points, spin-polarised, light settings): 18 s on 4 vCPUs (Intel Xeon).", "r²SCAN+rVV10 single point with independent-particle optics (18 atoms, 120 k-points, 175 bands, k·p interpolation between the k-points, spin-polarised): 2.2 min on 16 vCPUs (Intel Xeon).", "r²SCAN+rVV10 single point with independent-particle optics (18 atoms, 120 k-points, 1 k-point for the optics, 52 empty bands, spin-polarised): 69 s on 16 vCPUs (Intel Xeon).", "Together these used 1.9 vCPU-hours."]}}